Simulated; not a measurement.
{"formula": "Mg2HgGe", "space_group": "Fm-3m", "property": "band gap", "method": {"name": "HSE06, without phonons or spin–orbit coupling, but for the values that name the coupling", "program": "dft", "known_error": "In our tests HSE06 closed several narrow gaps, of up to 0.3 eV, and an optical one of 0.75 eV. A zero can also be false where the real crystal has a lower symmetry."}, "values": {"band_gap_eV": 0.0, "band_gap_with_spin_orbit_eV": 0.0}, "structure": {"cell": {"a": 6.836}, "sites": [["Mg", "8c", 0.25, 0.25, 0.25], ["Hg", "4a", 0, 0, 0], ["Ge", "4b", 0.5, 0.5, 0.5]], "relaxed_in": "r²SCAN", "starting_structure": "a calculated one from the Alexandria database"}, "ground_state": {"method": "r²SCAN", "program": "dft", "energy_above_hull_meV_per_atom": 121, "band_gap_eV": 0.0, "band_gap_with_spin_orbit_eV": 0.0, "magnetic_order": "none"}, "notes_on_the_results": {"notes": ["The valence and conduction bands overlap, by at least 0.38 eV.", "When HSE06 is made self-consistent with spin–orbit coupling, any gap is still under 0.05 eV."]}, "run_times": {"this_property": ["HSE06 single point with band energies (4 atoms, 6×6×6 k-mesh, bands at 9 k-points): 16 s on 16 vCPUs (Intel Xeon).", "HSE06+SOC single point with band energies (4 atoms, 6×6×6 k-mesh, bands at 4 k-points): 82 s on 16 vCPUs (Intel Xeon).", "Together these used 26 vCPU-minutes."]}}